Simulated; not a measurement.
{"formula": "GaAl7O12", "space_group": "R-3", "property": "point defect", "of": {"defect": "Mg on Al's site", "site": ["Al", "18f", 0.0017, 0.5011, 0.1475]}, "method": {"name": "r²SCAN supercell at one k-point, searched from several starting structures in PBEsol, corrected for its size, and set against HSE06's band edges, with the energies of the states that are stable or nearly so from a larger supercell of 160 atoms", "program": "VASP 6.6.1, with our DFT code for the band edges and the permittivity, and pydefect 0.10.1 for the correction", "known_error": "Twenty-four acceptors' levels were 0.26 eV from measured ones on average, and mostly too deep, and localised holes were up to 0.8 eV too deep; formation energies were 0.5 eV off for Schottky and Frenkel pairs, nearly all in halides, and a like calculation of neutral oxygen vacancies was 0.8 eV off; those tests had no larger supercell, with which 21 acceptors' error fell from 0.22 to 0.16 eV."}, "notes": ["Only the nearest neighbours are listed, so longer bonds may be left out. An element's sites are numbered in the order in which the structure lists them. HSE06 often makes so wide a gap too narrow, by a few tenths of an eV or, in the widest, by over 2 eV, so levels may lie further from one edge or both than is given, and one just inside the true gap may be missed. The edges' error also passes into the formation energies of charged states, and of those with a shallow or localised carrier.", "The remaining notes are on the crystal's structure and ground state.", "The gap in r²SCAN is typically 20 to 30% too narrow, by our tests."], "caution": "Some of these results are doubtful; see the notes after them.", "structure": {"cell": {"a": 9.575, "c": 13.056}, "sites": [["Ga", "6c", 0, 0, 0.1435], ["Al", "6c", 0, 0, 0.3511], ["Al", "18f", 0.0017, 0.5011, 0.1475], ["Al", "18f", 0.0024, 0.5004, 0.3514], ["O", "18f", 0.0005, 0.347, 0.7513], ["O", "18f", 0.0025, 0.1565, 0.2523], ["O", "18f", 0.0138, 0.179, 0.5833], ["O", "18f", 0.0139, 0.8276, 0.0815]], "relaxed_in": "r²SCAN", "starting_structure": "an ordered model of a disordered alloy, made by putting other elements into a structure from the Materials Project or the Crystallography Open Database and relaxing it with the learned potential PET-OMat"}, "values": {"host_band_gap_eV": 7.4, "stable_charges": [0, -1], "further_charges_may_be_stable": true, "transition_levels": [{"charges": "0/-1", "above_valence_band_eV": 1.58, "below_conduction_band_eV": 5.82, "kind": "hole localised at the defect"}], "formation_energy_with_fermi_level_at_valence_band_top_eV": {"+1": 2.42, "0": 2.11, "-1": 3.69}, "formation_energy_with_fermi_level_in_mid_gap_eV": -0.01, "growth_for_these_energies": {"favours_the_defect": "most", "chemical_potentials_from_elements_at_0_K_eV": {"Mg": -5.29, "Al": -6.62}, "in_equilibrium_with": ["the phases into which the crystal would decompose, in its place", "O₂ gas at 1000 K and 1 bar", "solid Al₂O₃ from the Materials Project", "solid MgGaAlO₄ from OQMD"]}, "unpaired_electrons": {"0": 1, "-1": 0}, "capture_of_a_carrier": {"charge_before": 0, "captures": "electron", "zero_phonon_line_eV": 5.82, "relaxation_energy_eV": 1.39, "mean_phonon_energy_meV": 74, "huang_rhys_factor": 18.9, "classical_barrier_to_nonradiative_capture_eV": 3.52, "emission_peak_if_radiative_eV": 4.43, "emission_width_at_300_K_eV": 0.8}}, "ground_state": {"method": "r²SCAN", "program": "our DFT code", "energy_above_hull_meV_per_atom": 8, "magnetic_order": "none"}, "notes_on_the_results": {"notes": ["Charges from +1 to −1 were calculated, in a supercell of 80 atoms whose images lie 9.6 Å apart. There, at one mean-value k-point, away from Γ, VASP relaxed 82 defect structures with PBEsol, and then, with r²SCAN, the best at each charge that the defect held. A relaxation stops, often at its first step in the second functional, once it is predicted to gain under 4 meV more in the first or 8 meV in the second, and that gain is counted. One that runs out of steps may have up to 50 meV left. The size correction (after Kumagai and Oba) uses a static permittivity of 9.6 to 12.0 by axis. Each of three sites of Al had its own search through the charges. The numbers here are for the site Al2, on which the defect costs least in r²SCAN, to within 0.05 eV, at a charge of 0.", "Aligned by the mean electrostatic potential, HSE06's valence-band top lies 0.88 eV below r²SCAN's, and its conduction-band bottom 0.15 eV above r²SCAN's, whose gap is 6.37 eV with the supercell's settings. Unless it is said below, a deep level stays put while those edges move, so its depth changes by that edge's shift.", "With r²SCAN, VASP also relaxed the states that are stable or nearly so in a larger supercell, of 160 atoms whose images lie 11.9 Å apart, and corrected them likewise. That changed their energies by −0.01 eV at 0 with the hole trapped and −0.03 eV at −1. The results include those changes, while the structures, the relaxation that follows a capture and any other state's energy are the first cell's. Counting from the valence-band top, the first cell alone gave (0/−1) at 1.60 eV.", "At the level (0/−1) the hole is localised on a single O (one with 3 Al and 1 Mg neighbours). Its energy is taken from the orbital that it empties, in the distorted cell with that orbital filled, since r²SCAN would spread it out, and moves with the valence-band top from r²SCAN to HSE06. It isn't known whether the defect can turn positive, since no starting structure put a second hole into the first one's distortion.", "At a charge of −1, it has 6 O at 1.95 to 2.10 Å, where Al had 6 O at 1.86 to 1.99 Å. At a charge of 0 the defect has the localised hole. 76% of its orbital is on one O. The O's 3 bonds to Al, of 1.83 to 1.95 Å, lengthen by between 0.08 and 0.16 Å, and its bond to Mg, of 2.09 Å, lengthens by 0.19 Å.", "At a charge of +1 it or the atoms near it can rearrange, but the best such structure that was found misses being stable by 0.31 eV where it comes nearest: it has 6 O at 1.86 to 2.19 Å, where Al had 6 O at 1.86 to 1.99 Å, and one O atom has moved 0.8 Å off its site.", "These energies put the crystal 8 meV per atom above its competing phases of other formulas, which is within the functional's error, so it is taken as level with them, which narrows the chemical potentials' range or fixes them.", "At a charge of 0 the defect can capture an electron from the conduction-band bottom, which frees 5.82 eV. The atoms then move, by 1.5 amu^½ Å in mass-weighted distance, and give 1.39 eV to phonons, so the emission peaks at 4.43 eV. Of that relaxation, 0.44 eV is the correction for the cell's size, mostly for the ions' polarisation beyond it. The motion and its forces are only those within the cell. By the forces that set off that motion, the phonons' mean energy is 74 meV, and so the Huang–Rhys factor is 19. That makes the band 0.75 eV wide at half its height in the cold, and 0.80 eV at 300 K. The two states' parabolas cross 3.5 eV up, which is the classical barrier to capture without light. Any error in HSE06's gap passes into these energies. Stiff modes rule the phonons' mean energy, so the Huang–Rhys factor is a lower bound. The electron is taken from its band's edge, though by this method it first traps itself in this crystal, by 0.56 eV, which would lower the zero-phonon line by as much. In our tests in GaN, this method's emission peaks were 0.15 to 0.9 eV too low.", "The levels on the other sites are only for information, and are from r²SCAN's energies in the first supercell, counted from HSE06's valence-band top. On Al3 it costs 0.06 eV more in mid-gap, and has (0/−1) at 1.62 eV. On Al1 it costs 0.10 eV more in mid-gap, and has (0/−1) at 1.55 eV.", "By this method a hole also traps itself in the perfect crystal, by 0.85 eV, so no more than the rest of its depth binds it to the defect.", "O₂ is taken as no richer than at 1000 K and 1 bar, and all else is at 0 K. With the Fermi level less than 3.71 eV below the conduction-band bottom its energy is below zero, so it would form until it had pushed the Fermi level back."]}, "run_times": {"this_property": ["Our DFT code, r²SCAN single point (40 atoms, 32 k-points): 21 s on 4 vCPUs (AMD EPYC 7R32).", "Our DFT code, HSE06 single point with band energies (40 atoms, 3×3×3 k-mesh, bands at 4 k-points): 71 s on 16 vCPUs (AMD EPYC 9R45).", "Our DFT code, r²SCAN single point with band energies (40 atoms, 54 k-points, bands at 4 k-points): 31 s on 4 vCPUs (AMD EPYC 7R43).", "Our DFT code, r²SCAN DFPT Γ-point phonons, permittivity and Born charges with their ground state (40 atoms, 32 k-points, further k-points of its own for the field's response): 69 s on 16 vCPUs (AMD EPYC).", "pydefect, finite-size charge corrections, 102 runs: 2 to 3 s each on 4 vCPUs, summing to 3.6 min.", "Its runs, timed or not, include those on the perfect crystal, and any on an element, but not those behind its hull of competing phases."]}}